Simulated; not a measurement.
{"material": "In₂Se₃-tet on MoSi₂N₄", "family": "stacked monolayers of unlike semiconductors", "design": {"first": "MoSi2N4", "second": "In2Se3-tet"}, "what": "The band offsets of one monolayer on another. The barrier for an electron is the second sheet's conduction edge less the first's, and for a hole the first's valence edge less the second's. Where a sheet's two faces are of different elements, the one named last faces the other sheet. A polar sheet's free structure may be given either way up. No sheet's stability was tested. Structures are Cartesian, in Å.", "method": "Each free sheet is relaxed in r²SCAN+rVV10 within its structure type, after a rough relaxation in PBEsol. Its band edges against the vacuum are HSE06's, with r²SCAN's shift by spin–orbit coupling. A slightly strained common cell, relaxed in r²SCAN+rVV10, adds the dipole that joining makes. It stands for a twisted or incommensurate stack, on which the spacing and binding depend. The sheets' mixing of states and screening of each other are left out, as are excitons, and an alloy is one ordered cell. All is in VASP, without spin polarisation.", "check_against_measurements": {"summary": "No barrier for electrons was scored against a measurement in this family. Five between dichalcogenides of Mo, W or Pt were missed by 0.07 eV on average (Baranowski 2017, Li 2021, Catanzaro 2023, Zhao 2024, Zhang 2025). The one that was found for another sheet, from MoS₂ into BN, is converted from two measurements for holes that disagree (Xing 2020, Huberich 2026), and the calculation is 1.3 eV under their mean. The barrier for holes failed its check, mostly through doubtful measurements that it missed by up to 2.8 eV, as from WSe₂ into SnS₂ (Zribi 2019). It was 0.4 to 0.5 eV too small into BN from three dichalcogenides (Ulstrup 2019, Sushko 2020, Magorrian 2022), and 0.4 too large from MoSe₂ into PbI₂ (Xiao 2020). From WS₂ into GaS it is 0.97 eV, against 0.58 for stoichiometric GaS and 0.92 for a sulphur-poor film (Lu 2021). The least change below is a guess from those misses. No binding energy was checked.", "properties": {"barrier for electrons": {"bar": "unchecked", "least_change_taken_as_resolved": "0.6 eV"}}, "failed": {"barrier for holes": "an error in a change of 1.12 eV, against a bar of 0.35 and 1.07 for predicting no change, mostly through three doubtful measurements among nine"}}, "caution": "Some of these results are doubtful; see the notes after them.", "first": {"name": "MoSi2N4", "formula": "MoSi2N4", "structure_type": "seven planes, like MoSi₂N₄", "edges_against_the_facing_vacuum_eV": {"r2SCAN": {"valence": -5.444, "conduction": -3.516}, "HSE06": {"valence": -5.892, "conduction": -3.493}, "HSE06_with_spin_orbit_shift": {"valence": -5.893, "conduction": -3.497}}, "edges_in_this_cell's_zone": ["Γ", "K"], "gap_eV": 2.396, "least_direct_gap_eV": 2.538, "vacuum_rise_from_far_to_facing_side_eV": -0.0, "before_relaxing": {"symbols": ["N", "Si", "N", "Mo", "N", "Si", "N"], "cell": [[2.9484, 0.0, 0.0], [-1.4742, 2.553389, 0.0], [0.0, 0.0, 21.283563]], "positions": [[1.4742, 0.85113, 7.0], [0.0, 1.70226, 7.643982], [0.0, 1.70226, 9.463982], [0.0, 0.0, 10.641782], [0.0, 1.70226, 11.819581], [0.0, 1.70226, 13.639581], [1.4742, 0.85113, 14.283563]]}, "relaxed": {"symbols": ["N", "Si", "N", "Mo", "N", "Si", "N"], "cell": [[2.891217, 0.0, 0.0], [-1.445609, 2.503867, 0.0], [0.0, 0.0, 20.957404]], "positions": [[1.445609, 0.834622, 7.0], [0.0, 1.669245, 7.495911], [0.0, 1.669245, 9.231317], [0.0, -0.0, 10.478702], [0.0, 1.669245, 11.726088], [0.0, 1.669245, 13.461494], [1.445609, 0.834622, 13.957404]]}}, "second": {"name": "In2Se3-tet", "formula": "In2Se3", "structure_type": "the polar α form, whose octahedral In is nearer the other sheet for oct, and whose tetrahedral In for tet", "edges_against_the_facing_vacuum_eV": {"r2SCAN": {"valence": -5.31, "conduction": -4.104}, "HSE06": {"valence": -5.556, "conduction": -3.999}, "HSE06_with_spin_orbit_shift": {"valence": -5.501, "conduction": -3.997}}, "edges_in_this_cell's_zone": ["Γ", "Γ"], "gap_eV": 1.504, "least_direct_gap_eV": 1.504, "vacuum_rise_from_far_to_facing_side_eV": -1.433, "before_relaxing": {"symbols": ["Se", "In", "Se", "In", "Se"], "cell": [[4.0348, 0.0, 0.0], [-2.0174, 3.494239, 0.0], [0.0, 0.0, 20.217328]], "positions": [[0.0, 0.0, 7.0], [0.0, 2.329493, 8.199109], [0.0, 2.329493, 10.819109], [2.0174, 1.164746, 12.018218], [0.0, 0.0, 13.217328]]}, "relaxed": {"symbols": ["Se", "In", "Se", "In", "Se"], "cell": [[4.032916, 0.0, 0.0], [-2.016458, 3.492607, 0.0], [0.0, 0.0, 20.744168]], "positions": [[0.0, 0.0, 7.0], [-0.0, 2.328405, 8.237844], [-0.0, 2.328405, 10.748834], [2.016458, 1.164202, 12.42927], [0.0, 0.0, 13.744168]]}}, "alignment": "type I, with both carriers lowest in In₂Se₃-tet", "barriers_from_first_into_second_eV": {"electron": -0.39, "hole": -0.502}, "stack": {"principal_strains": [[0.0276, 0.0276], [-0.0255, -0.0255]], "spacing_A": 3.35, "rigid_binding_meV_per_A2": 15.87, "rise_of_second_sheet_by_the_dipole_eV": 0.11, "before_relaxing": {"symbols": ["N", "Si", "N", "Mo", "N", "Si", "N", "N", "Si", "N", "Mo", "N", "Si", "N", "N", "Si", "N", "Mo", "N", "Si", "N", "N", "Si", "N", "Mo", "N", "Si", "N", "N", "Si", "N", "Mo", "N", "Si", "N", "N", "Si", "N", "Mo", "N", "Si", "N", "N", "Si", "N", "Mo", "N", "Si", "N", "Se", "In", "Se", "In", "Se", "Se", "In", "Se", "In", "Se", "Se", "In", "Se", "In", "Se", "Se", "In", "Se", "In", "Se"], "cell": [[7.860393, 0.0, 0.0], [-3.930195, 6.807301, 0.0], [0.0, 0.0, 30.833572]], "positions": [[3.930197, 2.269101, 7.0], [3.36874, 0.648315, 7.495911], [3.36874, 0.648315, 9.231317], [5.05311, 0.972472, 10.478702], [3.36874, 0.648315, 11.726088], [3.36874, 0.648315, 13.461494], [3.930197, 2.269101, 13.957404], [3.368741, 5.186516, 7.0], [2.807283, 3.565729, 7.495911], [2.807283, 3.565729, 9.231317], [4.491654, 3.889886, 10.478702], [2.807283, 3.565729, 11.726088], [2.807283, 3.565729, 13.461494], [3.368741, 5.186516, 13.957404], [1.122914, 3.241573, 7.0], [0.561456, 1.620786, 7.495911], [0.561456, 1.620786, 9.231317], [2.245827, 1.944943, 10.478702], [0.561456, 1.620786, 11.726088], [0.561456, 1.620786, 13.461494], [1.122914, 3.241573, 13.957404], [6.73748, 1.29663, 7.0], [2.245827, 6.483144, 7.495911], [2.245827, 6.483144, 9.231317], [0.0, 0.0, 10.478702], [2.245827, 6.483144, 11.726088], [2.245827, 6.483144, 13.461494], [6.73748, 1.29663, 13.957404], [0.561458, 6.158987, 7.0], [0.0, 4.538201, 7.495911], [0.0, 4.538201, 9.231317], [1.684371, 4.862358, 10.478702], [0.0, 4.538201, 11.726088], [0.0, 4.538201, 13.461494], [0.561458, 6.158987, 13.957404], [-1.684369, 4.214044, 7.0], [5.614566, 2.593258, 7.495911], [5.614566, 2.593258, 9.231317], [-0.561456, 2.917415, 10.478702], [5.614566, 2.593258, 11.726088], [5.614566, 2.593258, 13.461494], [-1.684369, 4.214044, 13.957404], [1.68437, 0.324158, 7.0], [-2.807283, 5.510673, 7.495911], [-2.807283, 5.510673, 9.231317], [-1.122912, 5.834829, 10.478702], [-2.807283, 5.510673, 11.726088], [-2.807283, 5.510673, 13.461494], [1.68437, 0.324158, 13.957404], [-1.655098, 3.573651, 17.089404], [0.310001, 2.4391, 18.327248], [0.310001, 2.4391, 20.838238], [6.205295, 1.30455, 22.518674], [-1.655098, 3.573651, 23.833572], [2.275099, 3.573651, 17.089404], [4.240197, 2.4391, 18.327248], [4.240197, 2.4391, 20.838238], [2.275098, 1.30455, 22.518674], [2.275099, 3.573651, 23.833572], [0.31, 0.17, 17.089404], [-1.655097, 5.842751, 18.327248], [-1.655097, 5.842751, 20.838238], [4.240197, 4.708201, 22.518674], [0.31, 0.17, 23.833572], [4.240196, 0.17, 17.089404], [2.275099, 5.842751, 18.327248], [2.275099, 5.842751, 20.838238], [0.31, 4.708201, 22.518674], [4.240196, 0.17, 23.833572]]}, "relaxed": {"symbols": ["N", "Si", "N", "Mo", "N", "Si", "N", "N", "Si", "N", "Mo", "N", "Si", "N", "N", "Si", "N", "Mo", "N", "Si", "N", "N", "Si", "N", "Mo", "N", "Si", "N", "N", "Si", "N", "Mo", "N", "Si", "N", "N", "Si", "N", "Mo", "N", "Si", "N", "N", "Si", "N", "Mo", "N", "Si", "N", "Se", "In", "Se", "In", "Se", "Se", "In", "Se", "In", "Se", "Se", "In", "Se", "In", "Se", "Se", "In", "Se", "In", "Se"], "cell": [[7.860393, 0.0, 0.0], [-3.930195, 6.807301, 0.0], [0.0, 0.0, 31.065222]], "positions": [[3.930543, 2.269087, 7.00049], [3.369381, 0.648311, 7.462444], [3.369254, 0.648962, 9.202224], [5.053741, 0.97238, 10.427015], [3.370039, 0.649351, 11.653132], [3.372027, 0.647995, 13.390274], [3.931668, 2.269088, 13.862833], [3.369042, 5.186292, 7.000232], [2.80796, 3.56562, 7.462811], [2.807943, 3.565435, 9.202954], [4.491794, 3.889922, 10.427942], [2.80796, 3.565736, 11.656066], [2.80704, 3.56549, 13.395085], [3.370448, 5.187274, 13.860186], [1.123604, 3.241446, 7.000186], [0.562208, 1.620776, 7.462251], [0.562409, 1.620946, 9.201691], [2.246331, 1.94524, 10.428344], [0.560743, 1.619653, 11.653379], [0.561015, 1.619819, 13.390597], [1.119108, 3.240658, 13.853693], [6.737927, 1.296628, 7.00035], [2.246445, 6.483089, 7.462228], [2.24639, 6.483066, 9.201599], [0.000483, 0.000361, 10.425797], [2.24829, 6.483503, 11.652595], [2.247794, 6.482505, 13.389532], [6.736587, 1.296771, 13.860716], [0.561791, 6.159117, 7.00006], [0.000686, 4.538043, 7.461667], [0.000825, 4.538093, 9.200744], [1.685607, 4.862114, 10.42676], [0.000998, 4.537357, 11.647152], [6e-06, 4.537602, 13.382252], [0.563802, 6.154784, 13.847157], [-1.684019, 4.213842, 7.0], [5.615186, 2.593199, 7.462459], [5.61449, 2.593248, 9.202226], [-0.561331, 2.916879, 10.426079], [5.614419, 2.592012, 11.653285], [5.6147, 2.594448, 13.390429], [-1.683893, 4.217771, 13.843489], [1.684855, 0.324059, 7.000152], [-2.806679, 5.510441, 7.461992], [-2.806896, 5.510564, 9.201306], [-1.122433, 5.835376, 10.425982], [-2.808387, 5.512995, 11.650895], [-2.806429, 5.513128, 13.387294], [1.687693, 0.324992, 13.856289], [-1.653686, 3.568031, 17.209402], [0.312134, 2.437299, 18.498128], [0.310131, 2.439009, 21.000567], [6.201913, 1.304179, 22.705823], [-1.657276, 3.572858, 24.064659], [2.279777, 3.574629, 17.204272], [4.23939, 2.440019, 18.504411], [4.238443, 2.440278, 21.005507], [2.271951, 1.304534, 22.705781], [2.27204, 3.573306, 24.065222], [0.308236, 0.168466, 17.199483], [-1.656954, 5.843695, 18.497294], [-1.656878, 5.842525, 20.99992], [4.236972, 4.707075, 22.705673], [0.307023, 0.168985, 24.063408], [4.237361, 0.176958, 17.207077], [2.275461, 5.844002, 18.497709], [2.272587, 5.843601, 21.000164], [0.307037, 4.707836, 22.70608], [4.23709, 0.169105, 24.064619]]}}, "notes_on_the_results": {"warnings": ["One barrier is too near zero for this method to settle the type of alignment."]}, "run_times": ["r²SCAN+rVV10 relaxation of a free sheet in VASP, on 11×11 k-points (7 atoms): 274 s on 16 vCPUs (AMD EPYC).", "r²SCAN and HSE06 bands of a free sheet in VASP, on 18×18 k-points (7 atoms): 652 s on 16 vCPUs (AMD EPYC).", "r²SCAN bands of a free sheet with spin–orbit coupling in VASP, on 36×36 k-points (7 atoms): 865 s on 16 vCPUs (AMD EPYC).", "r²SCAN+rVV10 relaxation of a free sheet in VASP, on 8×8 k-points (5 atoms): 721 s on 16 vCPUs (AMD EPYC).", "r²SCAN and HSE06 bands of a free sheet in VASP, on 12×12 k-points (5 atoms): 525 s on 16 vCPUs (Intel Xeon).", "r²SCAN bands of a free sheet with spin–orbit coupling in VASP, on 24×24 k-points (5 atoms): 746 s on 16 vCPUs (AMD EPYC).", "r²SCAN+rVV10 search for the stack's spacing in VASP, on 3×3 k-points (69 atoms): 1,080 s on 16 vCPUs (AMD EPYC).", "r²SCAN+rVV10 relaxation of the stack in VASP, on 3×3 k-points (69 atoms): 3,223 s on 16 vCPUs (Intel Xeon).", "r²SCAN+rVV10 energy and dipole of the stack in VASP, on 3×3 k-points (69 atoms): 782 s on 16 vCPUs (AMD EPYC).", "r²SCAN+rVV10 energy and dipole of the stack's lower sheet in VASP, on 3×3 k-points (49 atoms): 593 s on 16 vCPUs (Intel Xeon).", "r²SCAN+rVV10 energy and dipole of the stack's upper sheet in VASP, on 3×3 k-points (20 atoms): 398 s on 16 vCPUs (Intel Xeon)."]}